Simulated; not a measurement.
{"step": "MoOF4* → MoF4* + O*", "covered_by": "NH*, 12 in the cell, or 10.7 a nm²", "face": "Mo(110)", "about": "Part of a network of reactions for the thermal atomic layer deposition of Mo on itself. The slab was cut from the crystal at rev-vdW-DF2's lattice (a = 3.149 Å), and is 6.7 Å thick, with its lowest 50% of atoms held. In rev-vdW-DF2's tests of this slab with Cl, CO and an adatom, a finer k-mesh than the energies' moved an energy of adsorption by up to 0.03 eV (1.5%), a wider cell (where the site was the same) by 0.02 eV (0.8%), and more held layers by 0.02 eV (0.9%), where the percentages are of those energies' mean size. ", "method": "Plane-wave PAW DFT in our DFT code. rev-vdW-DF2 made the structures and vibrations, from starts that learned potentials proposed, and r²SCAN+rVV10, optB88-vdW and RPBE are single points on those structures. optB88-vdW is close kin to rev-vdW-DF2, so their agreement shows little. RPBE has no dispersion, so it binds large fragments too weakly, to the slab and to each other. A star marks what is adsorbed. Energies are electronic, with no zero-point energy unless they say so. PET-MAD ran with D3 dispersion. The slab is Mo64, with its lowest 32 atoms held, in a cell of 1.12 nm² by 22.5 Å, with a dipole correction. Its k-mesh is 2×2 shifted for structures and 3×3 for energies, which are extrapolated from a Gaussian smearing of 0.2 eV. Each energy had a search for lower electronic states. rev-vdW-DF2's also tested for a magnet, and the other methods have spin only where it found one. In a bond or a structure the slab's atoms are marked (s) and the layer's (l), and z is from the slab's highest atom under the layer alone. Atoms count as bonded within 1.22 times the sum of their covalent radii plus 0.1 Å, and hollows of different stacking aren't told apart. Wavenumbers are with the slab held still, so by the reduced mass the stretch of a bond to one of its atoms is too low, by up to about half where that atom is much the lighter. The layer is held still too, so the stretch of a heavy atom's bond to one of its light atoms can be several times too low. The layer's copies are spectators, and whatever the equation names is added to them. Every structure has that same count, which stay whole on the slab but are arranged anew, and its energy is taken against the layer alone, as its own search arranged it, which needn't be the lowest way. What is added can squeeze the spectators into the rest of a small cell, which can cost more than on a wide face at this coverage. Only a metal atom that is added, bare or in a complex, may bond to spectators, and not if one of its ligands is their like. Any other bond to one counts as another species, and so as another step. Whether such a layer would form, or last at a process's temperature, isn't tested here. Each reactant and product is at its lowest found, in a cell of its own with the whole layer. But MoOF4* was sought by landing the free molecule, so a lower form may lie behind a barrier. A path may pass through such a form, and the values still count from the given one.", "the_layer_alone_in_rev-vdW-DF2": {"copies_by_their_bonds": {"N to 3 Mo": 8, "N to 4 Mo": 4}}, "search": "The learned potential PET-MAD began 18 scans and 40 guesses with the bonds half made, tried tops in 64 further arrangements of the spectators, and refined the lowest. DFT tried 2 of its lowest paths, and a lower one may exist. Moves between sites, of the spectators too, are taken to be faster than the step.", "known_errors": ["Against 15 barriers of small molecules on Ru, Rh, Ir and NiAl, derived from measurements (three are those of functionals that match molecular beams, one of them RPBE), the mean absolute error was 0.41 eV (46% of the mean size) in rev-vdW-DF2, 0.50 (55%) in r²SCAN+rVV10, 0.35 (39%) in optB88-vdW and 0.16 (18%) in RPBE. On average rev-vdW-DF2 put the 7 from the gas 0.56 eV (77%) too low, the 5 splittings on the surface 0.29 eV (31%) too low and the 3 recombinations 0.28 eV (22%) too high. In rev-vdW-DF2, 29 differences between them of over 0.2 eV (0.87 on average) were 58% off, and 86% had the right sign. So rev-vdW-DF2 missed our pass mark (0.2 eV and 25%, with differences under 50% off and 85% right in sign). RPBE met it. Trends between faces are barely tested. No measured case had a halogen, a precursor or a large ligand, or was on Mo or a silicide.", "In all 26 whole reactions that were checked against tabulated enthalpies (of metal halides, carbonyls and RuO₄), all four methods put the way from the gaseous precursor to the film too far uphill, by a mean 1.6 to 1.9 eV a molecule (47% to 57% of the mean size). Their spread doesn't show this error, and how it's shared among the steps is unknown.", "That check is of clean faces. Among spectators only two values were checked, water's binding among O on Ru and CO's barrier to burning among O on Rh (with 0.44 of a layer, against the measured 0.5), and the mean absolute error was 0.18 eV (20% of the mean size) in rev-vdW-DF2, 0.33 (37%) in r²SCAN+rVV10, 0.18 (21%) in optB88-vdW and 0.27 (30%) in RPBE. These are too few for a pass.", "A lower arrangement may exist. A fragment that is no step's reactant has seldom had such a start.", "Of 161 random states and tops on covered faces, a search twice as long from another seed found one lower by over 0.1 eV for 29 (18%), by 1.12 eV at most, and only a higher one for 25. It found one for 1 of the 2 that had none.", "In 14 random cases with no spin in the narrower cells, VASP's r²SCAN+rVV10 gave the saddles' heights over their two ends within 0.008 eV of this program's on average (1.0% of their mean size), and 0.04 eV at worst."], "outcome": "On the lowest proposed path DFT found no saddle, and its products relaxed straight back to the reactants. The path may rise further, so the barrier is a lower bound for it. The top is no stationary point: DFT relaxed it with its reacting coordinates held where PET-MAD's path was highest, and with springs on any other bond within the adsorbate that was about to part.", "top_above_the_reactants_eV": {"covered": {"rev-vdW-DF2": 1.0, "r²SCAN+rVV10": 0.9, "optB88-vdW": 0.97, "RPBE": 0.95, "range": "0.10 eV, 10% of their mean size (0.10 eV without RPBE)"}, "clean": {"rev-vdW-DF2": 0.13, "r²SCAN+rVV10": 0.12, "optB88-vdW": 0.12, "RPBE": 0.1}}, "top_above_the_free_molecule_eV": {"covered": {"rev-vdW-DF2": -1.54, "r²SCAN+rVV10": -2.07, "optB88-vdW": -1.65, "RPBE": 0.24, "range": "2.31 eV, 168% of their mean size (0.53 eV without RPBE)", "signs": "differ, but only by RPBE's"}, "clean": {"rev-vdW-DF2": -3.48, "r²SCAN+rVV10": -4.07, "optB88-vdW": -3.59, "RPBE": -1.91}}, "entrance": "PET-MAD pressed the molecule through the layer onto the slab and lifted it off in several ways, and DFT relaxed only the highest point of the lowest one or two, with the height of its centre held and springs that keep its bonds from stretching far, which can raise it. A point whose layer then moved by over 0.8 Å is passed over, so the easiest way in may be lower. It lay 4.4 Å from the slab, and at -0.51 eV against the free molecule in rev-vdW-DF2. So no clear barrier over the gas was seen, but the potential may hide one further in.", "rates": {"about": "By transition-state theory, at kT/h over the highest in free energy of the top and the two sides, with no tunnelling, diffusion or count of equivalent paths. Where two fragments meet, a constant is per site, and is to be multiplied by both coverages. The adsorbate's atoms vibrate harmonically on a rigid slab, with imaginary modes and those under 50 cm⁻¹ raised to that, which understates the entropy of what is loosely bound. They leave out the layer's own vibrations and the entropy of its arrangements. The products apart have no energy here, so no rise to them is counted.", "°C": [200, 300, 400], "forward": {"rev-vdW-DF2_zero_point_change_to_the_top_eV": -0.02, "rev-vdW-DF2_prefactor_over_the_top_at_300_°C_per_s": "5.4e+12", "log10_rate_constant_per_s": {"rev-vdW-DF2": [2.2, 4.1, 5.4], "r²SCAN+rVV10": [3.3, 4.9, 6.1], "optB88-vdW": [2.6, 4.4, 5.7], "RPBE": [2.8, 4.5, 5.8], "range": [1.1, 0.8, 0.7], "range_without_RPBE": [1.1, 0.8, 0.7]}}, "from_the_gas": {"about": "Of an ideal gas that is trapped at every collision, and then either leaves or takes this step, on 15 sites a nm². It assumes a free way to where the path begins, which may be a ready hole in the layer, so the real chance may be orders of magnitude lower.", "collisions_per_site_and_s_at_10_Pa": [5900.0, 5400.0, 4900.0], "log10_chance_per_collision_if_the_way_in_is_free": {"rev-vdW-DF2": [0.0, 0.0, 0.0], "r²SCAN+rVV10": [0.0, 0.0, 0.0], "optB88-vdW": [0.0, 0.0, 0.0], "RPBE": [-8.2, -7.6, -7.1], "range": [8.2, 7.6, 7.1], "range_without_RPBE": [0.0, 0.0, 0.0]}}}, "in_rev-vdW-DF2": {"apart": {"MoOF4*": "Mo to 3 Mo; F to 1 Mo; O to 3 Mo"}, "along_the_path": {"before": {"eV_against_the_top_on_the_structures_mesh": -0.18, "parting_Mo1–O6_Å": 2.17, "bonded": "Mo to 3 Mo; F to 1 Mo; O to 3 Mo"}, "top": {"eV_against_the_top_on_the_structures_mesh": 0.0, "parting_Mo1–O6_Å": 2.68, "bonded": "Mo to 3 Mo; F to 1 Mo; O to 3 Mo"}}, "at_the_top": {"bonds_to_the_slab_Å": {"Mo1–Mo(s)": [2.53, 3.14, 3.21], "F2–Mo(s)": [2.24], "O6–Mo(s)": [2.04, 2.04, 2.11]}, "own_bonds_Å": {"Mo1–F2": 2.05, "Mo1–F3": 1.9, "Mo1–F4": 1.93, "Mo1–F5": 1.9}, "bader_charge_e": -1.88, "bader_charges_e": {"Mo1": 1.79, "F2": -0.7, "F3": -0.64, "F4": -0.65, "F5": -0.64, "O6": -1.04}, "work_function_eV": {"the_layer_alone": 2.9, "with_it": 4.11}, "moment_of_the_cell_μB": 0.5, "wavenumbers_cm-1": "27 66 98 132 140 152 180 196 239 251 322 365 413 441 515 524 570 590", "to_the_nearest_spectators_Å": ["F5–H(l) 2.03", "F4–H(l) 2.05", "F4–H(l) 2.38"], "structure_Å": "Mo1 0.00 0.00 2.36; F2 -2.01 0.26 2.07; F3 -0.60 -1.66 3.08; F4 -0.29 1.80 3.00; F5 1.65 0.13 3.30; O6 1.87 -1.54 1.22; Mo(s) -1.99 -0.67 0.03; Mo(s) 0.60 -0.55 -0.03; Mo(s) -0.52 1.98 -0.11; Mo(s) 1.76 -3.15 -0.04; Mo(s) 3.35 -0.67 -0.01; H(l) 3.31 0.75 2.31; H(l) 0.68 3.29 1.98; H(l) -1.90 3.22 1.97"}}, "doubts": ["Some of these results are doubtful; see the notes after them."], "notes_on_the_results": {"doubts": ["On PET-MAD 55 of 112 starts of MoOF4* on the clean face broke up, so it may split as it lands. Its state is only the lowest that stayed whole."]}, "run_times": ["a search for a fragment's layers with the learned potential PET-MAD (100 atoms): 1,037 s on 16 vCPUs (AMD EPYC).", "anneals by molecular dynamics, and relaxations with a learned potential, and not DFT (88 atoms): 86 s on one shared H100.", "relaxations with a learned potential, and not DFT (88 atoms): 1 s on one shared H100.", "rev-vdW-DF2 relaxation of a slab in our DFT code, 5 runs (88 atoms): 40 to 78 s each on 16 vCPUs (AMD EPYC, Intel Xeon).", "rev-vdW-DF2 single point on a slab in our DFT code, with a search for lower electronic states, 3 runs (88 to 94 atoms): 32 to 1,254 s each on 16 vCPUs (AMD EPYC, Intel Xeon).", "a search for a fragment's poses with the learned potential PET-MAD (70 atoms): 1,180 s on 16 vCPUs (AMD EPYC).", "a search for a step's saddles with the learned potential PET-MAD, 2 runs (70 to 94 atoms): 781 to 2,080 s each on 16 vCPUs (AMD EPYC).", "a search for a fragment's poses among spectators with the learned potential PET-MAD (94 atoms): 957 s on 16 vCPUs (AMD EPYC).", "rev-vdW-DF2 search for a saddle and its ends in our DFT code, with the learned potential PET-MAD choosing the steps (94 atoms): 1,268 s on 16 vCPUs (AMD EPYC).", "r²SCAN+rVV10 single point on a slab in our DFT code, with a search for lower electronic states, 2 runs (88 to 94 atoms): 137 to 723 s each on 16 vCPUs (AMD EPYC).", "optB88-vdW single point on a slab in our DFT code, with a search for lower electronic states, 2 runs (88 to 94 atoms): 36 to 363 s each on 16 vCPUs (AMD EPYC).", "RPBE single point on a slab in our DFT code, with a search for lower electronic states, 2 runs (88 to 94 atoms): 51 to 229 s each on 16 vCPUs (AMD EPYC).", "rev-vdW-DF2 force constants of an adsorbate by finite differences in our DFT code (94 atoms): 518 s on 16 vCPUs (AMD EPYC)."]}